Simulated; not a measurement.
{"formula": "Cs4AgAuI2", "space_group": "P2/m", "property": "orbital make-up of the electronic states", "method": {"name": "r²SCAN+rVV10, with Löwdin's projections of the states", "program": "our DFT code", "known_error": "In our tests on 61 crystals, our DFT code and VASP agreed within 0.05 eV on a centre and 1 point on a share nine times in ten, but another choice of orbitals often changes a share by 10 to 60% of itself, and typically moves a centre by 0.1 eV, or by 0.3 for an early metal's d and 0.7 for a metal's p."}, "notes": ["Our DFT code projects the states on free atoms' orbitals, made orthogonal by Löwdin's method, and our own script averages over energy, so counts and shares are approximate.", "A shell's centre is the mean energy of the middle 80% of its filled states, over all its element's atoms, and its marks are the means around their 10% and 90% points. Its count includes its share of the bonds, so a formally empty shell has one too.", "Energies are from the valence-band top, and states are counted down to −12 eV, or −17 for Cs 5p and I 5p. A shell may have gaps between its marks, so its centre is a mean and needn't be a level. Weight in a distant band can pull a mark far out, and the centre too.", "The shares of the highest filled and the lowest empty state are means over any states that are degenerate with them. Those within 0.3 eV can differ, since a flatter band nearby can outweigh that state.", "The empty d shell of Cs isn't projected on, so the other atoms' shares take in part of that weight.", "These states are calculated without spin–orbit coupling, which would split Au 5d, Cs 5p and I 5p.", "The remaining notes are on the crystal's structure and ground state.", "r²SCAN+rVV10 puts Cu's and Ag's filled d levels too high, so such a compound's gap is typically 0.6 to 1.1 eV too narrow, and can close."], "caution": "Some of these results are doubtful; see the notes after them.", "values": {"filled_shells": {"Cs 5p": {"electrons_per_atom": 6.0, "centre_eV": -8.65, "lower_mark_eV": -8.8, "upper_mark_eV": -8.6}, "Ag 4d": {"electrons_per_atom": 10.0, "centre_eV": -2.84, "lower_mark_eV": -2.9, "upper_mark_eV": -2.8}, "Au 5d": {"electrons_per_atom": 10.0, "centre_eV": -2.3, "lower_mark_eV": -2.4, "upper_mark_eV": -2.2}, "I 5p": {"electrons_per_atom": 5.7, "centre_eV": -2.15, "lower_mark_eV": -2.4, "upper_mark_eV": -1.9}}, "shares_within_0.3_eV_of_the_valence_band_top_percent": {"I 5p": 3, "the rest": 97}, "shares_within_0.3_eV_of_the_conduction_band_bottom_percent": {"I 5p": 2, "the rest": 98}, "shares_of_the_highest_filled_state_percent": {"I 5p": 2, "the rest": 98}, "shares_of_the_lowest_empty_state_percent": {"the rest": 100}}, "structure": {"cell": {"a": 9.143, "b": 5.281, "c": 9.232, "beta": 109.27}, "sites": [["Cs", "2m", 0.2593, 0, 0.7644], ["Cs", "2n", 0.2512, 0.5, 0.2391], ["Ag", "1a", 0, 0, 0], ["Au", "1e", 0.5, 0.5, 0], ["I", "1f", 0, 0.5, 0.5], ["I", "1g", 0.5, 0, 0.5]], "relaxed_in": "r²SCAN+rVV10", "starting_structure": "a calculated one from the Alexandria database"}, "ground_state": {"method": "r²SCAN+rVV10", "program": "our DFT code", "energy_above_hull_meV_per_atom": 119, "magnetic_order": "none"}, "notes_on_the_results": {"notes": ["The highest energy at which Cs 5p holds most of the states is −8.47 eV, and the next band begins 5.60 eV above that.", "The rest of the states lies in shells that aren't named, such as most elements' outer s, or in no orbital, as between the atoms. At the valence-band top and conduction-band bottom it is so large that the named shells are a poor description. Most metals' empty p shells aren't projected on, so their neighbours' counts and shares take in part of that weight."]}, "run_times": {"this_property": ["Our DFT code, r²SCAN+rVV10 single point with density of states (8 atoms, 45 k-points, 539-point k-mesh for the density of states): 35 s on 16 vCPUs (Intel Xeon)."]}}